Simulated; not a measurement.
{"formula": "HfMnRhPt", "space_group": "I-4m2", "property": "magnetic ground state among collinear orders", "method": {"name": "r²SCAN", "program": "dft", "known_error": "On metals of V to Ni other than oxides and halides in our tests, it told rightly whether a magnet has a net moment or is an antiferromagnet in 82 of 96, made strong magnets' net moments 14% too large on average, and gave moments to 13 of 22 that have no magnetic order. Its competing phases and elements may have used any of our builds. Put on one zero, their energies agreed within 0.13 meV per atom in nine of ten, but about one magnetic run in fifty ended in another state."}, "notes": ["The moments are spins alone, and a site's is that within a sphere whose radius is about 0.4 of its atom's shortest bond.", "The values with spin–orbit coupling rest on a further run, with no atom moved and the spins started along c. All the others leave it out.", "Moments that are too large can reverse the polarisation's sign, as they do in iron.", "In our tests r²SCAN made most magnetic metals' net moments too large, a few by over half. A weak moment can be several times too large, and even a large one may not be real."], "caution": "Some of these results are doubtful; see the notes after them.", "values": {"magnetic_order": "ferromagnetic", "kind_of_order_is_decided_in_this_method": true, "net_moment_μB_per_formula_unit": 4.76, "magnetisation_T": 0.86, "site_moments_μB": {"Mn": 4.16, "Rh": 0.33, "Pt": 0.16}, "spin_polarisation_at_fermi_level_percent": -14, "with_spin_orbit": {"sizes_of_spin_moments_μB": {"Mn": 4.16, "Rh": 0.33, "Pt": 0.16}, "net_spin_moment_μB_per_formula_unit": 4.74}, "without_it_on_the_same_k_points": {"sizes_of_spin_moments_μB": {"Mn": 4.16, "Rh": 0.33, "Pt": 0.16}, "net_spin_moment_μB_per_formula_unit": 4.74}, "list_of_orders_from_another_structure_or_filling": [{"order": "parallel spins", "energy_meV_per_magnetic_atom": 0}, {"order": "spins opposed in 1/4 of the Mn–Mn pairs at 4.51 Å and half at 6.38 Å", "energy_meV_per_magnetic_atom": 20}, {"order": "spins opposed in 2/3 of the Mn–Mn pairs at 4.51 Å and none at 6.38 Å", "energy_meV_per_magnetic_atom": 28}, {"order": "spins opposed in 2/3 of the Mn–Mn pairs at 4.51 Å and 1/3 at 6.38 Å", "energy_meV_per_magnetic_atom": 35}]}, "structure": {"cell": {"a": 4.633, "c": 6.03}, "sites": [["Hf", "2a", 0, 0, 0], ["Mn", "2b", 0, 0, 0.5], ["Rh", "2c", 0, 0.5, 0.25], ["Pt", "2d", 0, 0.5, 0.75]], "relaxed_in": "r²SCAN", "starting_structure": "a calculated one from the Alexandria database"}, "ground_state": {"method": "r²SCAN", "program": "dft", "energy_above_hull_meV_per_atom": 52}, "notes_on_the_results": {"notes": ["By their coarse meshes of k-points, the list's energies can be several meV off.", "The runs in the list of orders had another structure, spin state or filling of the orbitals than the ground state, so their energies don't measure the coupling of its spins.", "The polarisation is averaged over about 0.1 eV, and is negative since it favours the minority spin.", "In a separate calculation of its elastic constants at 0 K, a strain lowered the structure's energy, so it came out mechanically unstable. These values are for it undistorted.", "The crystal's relaxation began in space group F-43m with 4 atoms in the primitive cell, and didn't keep that symmetry.", "This is the lowest state found from six collinear starts. The list's distances and energies, per Mn, are from rougher runs with fewer k-points, on the structure to which parallel spins first relaxed. With the two compared states relaxed and with the full k-points, the best other state of short period (spins opposed in 2/3 of the pairs at 4.51 Å and none at 6.38 Å) lies 24 meV per Mn higher. An order that turns over less often, as with two layers up and two down, or unevenly, as with one spin in four, lies closer to parallel spins, at +20 meV per Mn in the rougher runs, but isn't counted as the best other state. The list leaves out further states, from +43 up.", "Parallel spins gain 49 meV per Mn by a distortion that changes the crystal's symmetry, to which an opposed order led, and the comparison allows for that."]}}